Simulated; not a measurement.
{"formula": "WPt", "space_group": "Pmma", "property": "electron–phonon coupling and superconductivity", "method": {"name": "Harmonic phonons and their coupling to the electrons by linear response in r²SCAN, without spin–orbit coupling, and then the isotropic Eliashberg equations, with an assumed μ* of 0.13, the conventional value (arXiv:cond-mat/9604124), which we take at the phonons' root mean square energy", "program": "dft", "known_error": "In our tests on 39 superconductors it gave 0.3 to 5.5 times the measured transition temperature, and typically 1.3 times, on 20 its λ was typically 1.5 times the value inferred from experiment, and a few metals that hardly superconduct, or don't, got transitions of up to 12 K."}, "notes": ["The mesh of phonons stands for a supercell 13 Å wide. The electrons' smearing of 0.4 eV, with which the phonons were calculated, can hide a weak charge-density wave. For the sums over the Fermi surface, the phonons and their coupling were interpolated onto a much denser mesh.", "The anisotropic transition temperature is from equations that let the gap vary over the Fermi surface, and follow the density of states away from the Fermi level.", "Spin–orbit coupling is left out, which may matter with W and Pt.", "A transition temperature of zero means that none was found down to 0.1 K."], "caution": "Some of these results are doubtful; see the notes after them.", "values": {"electron_phonon_coupling_lambda": 0.34, "lambda_by_the_element_that_moves": {"W": 0.17, "Pt": 0.18}, "three_lowest_branches_share_of_lambda_percent": 28, "most_strongly_coupled_share_of_the_zone_that_gives_half_of_lambda_percent": 41, "superconducting_temperature_K": 0.0, "superconducting_temperature_at_other_mu_star_K": {"0.10": 0.28, "0.16": 0}, "superconducting_temperature_anisotropic_K": 0.17, "sommerfeld_coefficient_with_phonon_enhancement_mJ_per_K2_per_mol_of_formula_units": 3.7, "states_of_both_spins_at_fermi_level_per_eV_per_atom": 0.59, "plasma_energy_eV": 5.2, "root_mean_square_fermi_speed_1e6_m_per_s": 0.52, "coupling_weighted_logarithmic_mean_phonon_energy_meV": 17, "coupling_weighted_root_mean_square_phonon_energy_meV": 18, "lambda_times_mean_square_phonon_energy_meV2": 110, "phonon_energy_below_which_half_of_lambda_lies_meV": 17, "highest_phonon_energy_meV": 25}, "structure": {"cell": {"a": 4.485, "b": 2.74, "c": 4.963}, "sites": [["W", "2e", 0.25, 0, 0.1626], ["Pt", "2f", 0.25, 0.5, 0.6626]], "relaxed_in": "r²SCAN", "starting_structure": "a calculated one from the Alexandria database"}, "ground_state": {"method": "r²SCAN", "program": "dft", "energy_above_hull_meV_per_atom": 18, "magnetic_order": "none"}, "notes_on_the_results": {"notes": ["With an eighth of the points on the mesh for the Fermi surface, λ comes out within 1%. The full mesh's density of states is within 3% of the converged one. The phonons' own mesh wasn't refined. The phonons were calculated directly at none of the wavevectors that would double the primitive cell, so an instability there could be missed."]}, "run_times": {"this_property": ["r²SCAN single point (4 atoms, 144 k-points): 2 s on 4 vCPUs (AMD EPYC 9R45).", "r²SCAN relaxation (4 atoms, 600 k-points, 4 steps): 19 s on 4 vCPUs (Intel Xeon Platinum 8488C).", "r²SCAN relaxation (4 atoms, 3,520 k-points, 4 steps): 15 s on 16 vCPUs (Intel Xeon).", "r²SCAN DFPT electron–phonon coupling with its ground state, Boltzmann resistivity and Eliashberg equations (4 atoms, 360 k-points, 45-point q-mesh, 9,720-point fine k- and q-mesh): 9.7 min on 60 vCPUs (Intel Xeon).", "Together these used 9.7 vCPU-hours."]}}